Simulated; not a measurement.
{"material": "amorphous Ge₄₀Te₃₇S₂₃", "nominal_atomic_percent": {"Ge": 40.0, "S": 23.0, "Te": 37.0}, "how_its_cells_were_made": "A learned potential (a NEP) cooled 6 melts of about 100 atoms (starting temperature 1200 K) at 0.7 K/ps, under 0.3 GPa, and another, PET-MAD, annealed them. VASP, in r²SCAN+rVV10 without spin, then relaxed each glass's atoms and volume at 0 K. The melts were cooled under a load, which was chosen to bring six trial glasses near their measured densities. So fast a quench leaves more disorder than a real glass has, and the composition may really crystallise or unmix.", "cell": "Number 1 of 6. One cell's values scatter about the glass's.", "atoms_in_the_cell": {"Ge": 40, "S": 23, "Te": 37}, "structure": {"method": "A learned potential's quench, last relaxed in r²SCAN+rVV10 by our DFT code.", "cubic_cell_side_angstrom": 14.248, "positions_angstrom": {"Ge": [[9.21, 8.1, 10.14], [2.33, 10.38, 10.28], [0.78, 3.43, 2.1], [6.85, 2.34, 7.95], [1.28, 9.2, 0.91], [9.24, 4.82, 2.84], [11.95, 9.93, 7.57], [10.84, 2.25, 1.11], [3.97, 12.66, 7.76], [4.52, 4.95, 9.46], [0.23, 2.07, 14.22], [14.11, 10.86, 10.28], [1.58, 3.42, 10.95], [10.86, 2.6, 8.53], [12.28, 6.25, 0.19], [8.1, 13.82, 0.93], [8.35, 11.64, 12.76], [0.39, 4.8, 7.85], [3.69, 1.81, 2.67], [6.11, 4.11, 11.29], [4.2, 2.45, 13.62], [6.2, 8.77, 11.48], [8.96, 10.26, 5.85], [8.94, 4.39, 13.41], [12.25, 3.23, 11.56], [4.92, 11.72, 11.96], [13.69, 14.14, 3.39], [5.61, 10.39, 1.84], [10.53, 12.45, 3.64], [3.22, 13.87, 4.86], [4.64, 4.28, 5.67], [7.51, 7.55, 4.03], [9.82, 4.64, 9.62], [0.92, 11.81, 6.52], [12.78, 9.31, 12.67], [7.29, 3.31, 3.58], [9.58, 13.46, 7.28], [4.45, 10.18, 13.87], [9.04, 0.01, 10.76], [3.17, 7.45, 6.81]], "S": [[4.68, 12.23, 5.52], [9.45, 6.51, 4.33], [8.61, 12.43, 5.19], [2.57, 10.67, 7.95], [7.97, 9.44, 12.77], [9.58, 5.89, 0.89], [10.96, 0.68, 9.76], [5.63, 10.49, 10.22], [8.0, 3.33, 10.18], [12.64, 3.64, 13.84], [9.88, 12.2, 11.25], [6.63, 13.07, 12.51], [5.32, 2.0, 11.75], [4.64, 8.14, 12.93], [2.33, 10.85, 14.06], [6.99, 7.27, 10.1], [2.02, 13.93, 6.93], [9.3, 11.94, 0.51], [7.14, 8.94, 5.75], [2.9, 4.03, 2.16], [13.47, 11.42, 12.4], [12.15, 13.62, 4.92], [6.75, 5.18, 13.11]], "Te": [[2.78, 0.48, 0.32], [8.8, 1.33, 13.11], [9.73, 6.55, 7.95], [9.22, 0.82, 2.98], [0.12, 1.33, 11.51], [13.28, 2.42, 7.6], [10.47, 5.98, 11.77], [6.15, 5.38, 7.46], [0.61, 8.46, 6.61], [5.66, 5.68, 3.56], [12.69, 0.2, 0.94], [1.36, 12.4, 3.08], [3.88, 9.81, 3.74], [11.23, 9.72, 4.75], [12.53, 8.67, 10.1], [3.1, 2.79, 8.9], [13.49, 5.6, 2.71], [6.08, 2.31, 1.3], [2.87, 12.97, 11.04], [11.56, 3.65, 3.56], [2.83, 7.68, 2.3], [13.59, 10.48, 2.13], [13.1, 6.37, 6.24], [2.92, 6.96, 9.52], [2.21, 5.17, 5.6], [7.57, 8.68, 1.72], [13.94, 5.22, 10.66], [5.22, 1.72, 5.59], [11.33, 8.98, 0.54], [13.1, 12.35, 8.28], [0.61, 2.02, 4.33], [7.25, 13.84, 8.8], [9.19, 2.27, 6.5], [0.48, 7.55, 13.31], [9.4, 10.65, 8.36], [2.66, 4.47, 13.09], [5.94, 12.96, 2.21]]}}, "density": {"method": "The volume that VASP's r²SCAN+rVV10 gave after the learned potential's quench.", "known_error": "It was about 4% under the measured density in 32 chalcogenide glasses and films.", "g_per_cm3": 4.8}, "thermal_conductivity": {"method": "Calculated by the harmonic theory of Allen and Feldman, in r²SCAN+rVV10 without spin, by our plane-wave PAW DFT code. That relaxed the cell's atoms again at its volume, to 0.003 eV/Å, and found its force constants by perturbation theory, at 300 eV and Γ. They were interpolated to 4×4×4 wavevectors. The long-ranged forces of the Born charges are left out in this cell, where the filled and empty levels at that k-point, which may be a defect's, lie within 0.5 eV, and the levels there are smeared by 0.05 eV. A mode's diffusivity sums its couplings to the others by the heat flux, and we gave that sum's delta function a Gaussian's standard deviation of 0.41 meV, which is four spacings of the lower half of the modes. The modes have Bose–Einstein statistics, and the structure is frozen at every temperature. Anharmonicity, the long free paths of sound waves, any electrons' heat and a film's interfaces are left out.", "known_error": "It usually reads low, and it failed its check on changes. For about 35 chalcogenide glasses and films at room temperature, it gave a median of about 0.75 of the measured value, and 0.6 to 1.15 for eight in ten. Most bulk selenides read about 0.7, as did Ge₂Sb₂Te₅, the best-measured film, while one laboratory's films and two Te-rich glasses mostly read high. It followed the changes among bulk Ge–Ga–Se glasses, but among like tellurides it did worse than assuming none. Other temperatures are unchecked, and many such glasses soften or crystallise below 600 K.", "at_300_k_w_per_m_k": 0.164, "along_x_y_and_z_at_300_k_w_per_m_k": [0.171, 0.155, 0.168], "by_temperature_w_per_m_k": {"100 K": 0.15, "150 K": 0.158, "200 K": 0.162, "250 K": 0.163, "300 K": 0.164, "400 K": 0.165, "500 K": 0.166, "600 K": 0.166}}, "run_times": ["r²SCAN+rVV10 relaxation, perturbation theory and Allen–Feldman sums in our DFT code (100 atoms): 831 s on 16 vCPUs (AMD EPYC)."]}